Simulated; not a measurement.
{"property": "migration barrier of a dopant or an impurity", "host": "SrTiO3", "host_structure": "tetragonal", "guest": "S", "defect": "interstitial S", "charge": 2, "unpaired_electrons": 0, "choice_of_charge": "A rough first look in r²SCAN tried the charges +2, 0 and −2, and set aside −2, for which it had no lowest form that held its carriers. This one was taken as the lowest of the rest over part of the gap. It needn't be the stable one at a given Fermi level.", "definition": "The highest point of the lowest path that was found on which the guest can travel without end in at least one direction, counted from the defect's lowest form (a form is a relaxed local minimum), at a fixed charge and spin. As for diffusion in equilibrium, the path needn't pass through that form, though a guest that starts there has to get out of it first. The guest may take a host atom's site while that atom stays beside it (within 3.3 Å for the lowest form, unless the path has a lower one, and about 4.7 Å on the way, or 0.3 Å more in the larger cell). It leaves out the energy to form the defect, and any trapping at others.", "method": "Plane-wave PAW DFT in our DFT code, on the host's r²SCAN lattice, with the supercell fixed and all atoms free. Forms were relaxed from many starts and joined by climbing-image elastic bands, in r²SCAN at 420 eV, in 80 sites with one mean-value k-point. The search then went on from its low forms and hops in 270 sites with one mean-value k-point. In all it took 145 relaxations and 137 bands in r²SCAN. r²SCAN's barrier is from single points on the deciding structures, at 520 eV with 2×2×2 k-points. HSE06's adds to each of those the change from r²SCAN to HSE06 in the 80-site cell, where both relaxed the forms and the bands. HSE06 had no search of its own. The barrier has no spin polarisation. Single points at 420 eV, with the searches' k-points, then tested the lowest form and the highest saddle against r²SCAN's triplet and, if that lay under 2.5 eV above, against a start with opposite spins. Warnings about magnetism can come from those. A charged cell has a uniform background, and no correction, which would nearly cancel in a barrier. There is no zero-point, thermal, spin–orbit or added dispersion term.", "known_errors": "Against measured barriers of interstitials, r²SCAN missed 13 in covalent semiconductors, mostly silicon, by 0.11 eV on average (at worst 0.75 too low); 5 of H, Li and He in TiO₂, SnO₂ and In₂O₃ by 0.42 eV on average (at worst 1.15 too low); and 10 loosely measured ones, most in nitrides, by 0.43 eV on average (at worst 1.15 too low). HSE06 did about as well. None was of a halogen or in HfO₂, ZrO₂ or Al₂O₃, and a measured barrier can include trapping or be along a harder direction. The search can miss a lower form or path. A second one, with other random starts and twice the effort, moved 3 of 97 barriers by over 0.1 eV. VASP, on the same structures, came within 0.02 eV of 18 r²SCAN barriers of closed-shell defects in hosts with a gap, on average, and 0.11 at worst.", "migration_barrier_eV": {"r2SCAN": 1.11, "HSE06": 1.11}, "r2SCAN_barrier_is_for_travel": "in all three dimensions, to within about 0.05 eV", "directions": {"about": "These are r²SCAN's as relaxed, and those by extent count from form A. Directions and planes are in the conventional cell, and stand for their equivalents, which together may span more dimensions than one path does. All but the lowest had a lighter search, and so are upper bounds.", "r2SCAN_barriers_by_extent_of_travel_eV": {"within the (1 1 0) plane": 1.11, "in all three dimensions": 1.11}}, "path": {"about": "Structures and energies here are r²SCAN's as relaxed, before the final single points, and energies count from form A. A letter stands for all of a form's copies by symmetry, and a hop may be taken either way. Up to five of the lowest forms are listed, with those on the path. Other atoms than those named may lie well off their sites.", "forms": {"A": {"r2SCAN_energy_eV": 0.0, "is": "S between the sites. Nearest to the guest are 2 O at 1.67 Å."}, "B": {"r2SCAN_energy_eV": 0.01, "is": "S between the sites. Nearest to the guest are 2 O at 1.67 Å."}, "C": {"r2SCAN_energy_eV": 0.02, "is": "S between the sites. Nearest to the guest are 2 O at 1.67 Å."}, "D": {"r2SCAN_energy_eV": 0.06, "is": "S between the sites. Nearest to the guest are 2 O at 1.66 to 1.67 Å."}, "E": {"r2SCAN_energy_eV": 0.62, "is": "S 0.7 Å from a site of O, with a displaced O atom 1.5 Å from it. Nearest to the guest are 2 O at 1.54 to 1.61 Å."}, "F": {"r2SCAN_energy_eV": 0.65, "is": "S 0.8 Å from a site of O, with a displaced O atom 1.5 Å from it. Nearest to the guest are 2 O at 1.54 to 1.61 Å."}, "G": {"r2SCAN_energy_eV": 0.8, "is": "S 0.9 Å from a site of O. Nearest to the guest are 2 O at 1.55 to 1.63 Å."}}, "hops": [{"hop": 1, "between": ["A", "G"], "largest_moves": "S by 1.1 Å", "r2SCAN_energies_along_it_eV": [0.0, 0.1, 0.94, 0.82, 0.8]}, {"hop": 2, "between": ["F", "G"], "largest_moves": "S by 1.3 Å and O by 1.2 Å", "r2SCAN_energies_along_it_eV": [0.66, 0.73, 0.92, 0.83, 0.8]}, {"hop": 3, "between": ["E", "F"], "largest_moves": "S by 1.5 Å", "r2SCAN_energies_along_it_eV": [0.62, 0.74, 1.11, 0.78, 0.66], "is_the_highest": true}, {"hop": 4, "between": ["E", "D"], "largest_moves": "S by 1.5 Å", "r2SCAN_energies_along_it_eV": [0.62, 0.77, 0.96, 0.03, 0.06, 0.06]}, {"hop": 5, "between": ["D", "D"], "largest_moves": "S by 0.5 Å", "r2SCAN_energies_along_it_eV": [0.06, 0.02, 0.17, 0.02, 0.06]}, {"hop": 6, "between": ["A", "A"], "largest_moves": "O by 0.4 Å, O by 0.4 Å, O by 0.3 Å, O by 0.3 Å, O by 0.3 Å and O by 0.3 Å", "r2SCAN_energies_along_it_eV": [0.0, 0.05, 0.02, 0.07, 0.01]}], "a_sequence_of_hops_that_repeats": [1, 2, 3, 4, 5, 4, 3, 2, 1, 6], "at_the_highest_saddle": "Nearest to the guest are 3 O at 1.66 to 1.78 Å."}, "r2SCAN_as_relaxed_by_sites_in_the_supercell_eV": {"80": 1.12, "270": 1.11, "80, for the larger cell's form and saddle": 1.11}, "structures": {"about": "The cells are the host's r²SCAN ones. The atoms are those within 4.5 Å of the guest, in Å from it, as r²SCAN relaxed them. The saddle needn't lie beside the lowest form.", "space_group": "I4/mcm (140)", "conventional_cell_ang": [[5.518, 0.0, 0.0], [0.0, 5.518, 0.0], [0.0, 0.0, 7.827]], "supercell_ang": [[-16.554, 0.0, 0.0], [0.0, 16.554, 0.0], [8.277, -8.277, -11.741]], "lowest_form": ["S 0.00 0.00 0.00", "O -1.06 -1.28 0.12", "O -1.06 1.28 0.14", "O 1.82 1.49 -0.06", "O 1.82 -1.49 -0.08", "Sr 0.44 0.01 2.54", "Sr 0.37 0.01 -2.60", "Ti -2.70 0.00 -0.12", "Ti 0.42 -2.88 -0.09", "Ti 0.41 2.89 -0.10", "O -2.31 0.02 -1.96", "Ti 3.09 0.01 -0.09", "O -2.64 -0.01 1.96", "O 0.23 2.68 -1.97", "O 0.24 -2.70 -1.97", "O 0.45 -2.75 1.97", "O 0.45 2.77 1.97", "O 3.01 -0.01 1.99", "O 3.14 0.01 -1.99", "O -3.81 -1.41 -0.14", "O -3.83 1.40 -0.12", "Sr -2.42 -2.75 1.94", "Sr -2.41 2.77 1.94", "O -1.09 -4.04 0.06", "O -1.08 4.05 0.05", "Sr -2.41 -2.76 -2.06", "Sr -2.41 2.78 -2.05", "O -1.09 1.40 3.87", "O -1.09 -1.40 3.88", "O -1.06 -1.39 -4.07", "O -1.05 1.39 -4.09"], "highest_saddle": ["S 0.00 0.00 0.00", "O -1.43 -0.48 0.69", "O -0.87 1.14 -1.03", "O 0.89 -0.56 1.44", "Ti -0.82 1.33 1.48", "Sr -0.78 -2.28 -1.10", "Sr 2.38 0.99 -1.04", "O 0.50 2.54 1.38", "O 2.08 -1.89 -0.86", "O 0.65 -0.53 -2.83", "Ti 2.22 -1.94 1.02", "Ti -0.61 0.88 -2.97", "O -2.38 2.14 1.17", "O -0.95 0.79 3.18", "O 0.65 -3.23 1.06", "O -2.08 -0.50 -2.81", "Sr -0.61 -1.91 3.02", "Sr -3.42 0.89 -0.95", "O 0.78 2.20 -2.99", "O 3.62 -0.64 1.03", "Sr 2.19 0.91 3.07", "Sr -0.65 3.72 -0.95", "Ti 2.12 -1.86 -2.87", "O -3.46 -1.94 -0.87", "O -2.11 -3.31 1.05", "O 3.31 2.14 1.08", "O 1.96 3.54 -0.85", "Ti -3.51 -1.98 1.04", "O 2.23 -1.97 3.07", "O -2.01 2.33 -2.96", "Ti 2.16 3.68 1.04", "O 0.73 -3.33 -2.86", "O 3.44 -0.46 -2.82"]}, "warnings_in_any_run_including_those_set_aside": {"cutoff_below_recommended": "The cutoff of 420 eV is below the recommended 500 eV.", "changed_orbitals": "An atom's p, d or f electrons moved to other orbitals or atoms between two SCF runs.", "neb_end_point": "The last end point is at least 0.030 eV higher than another geometry on the same side of the energy maximum, so the barrier from this end point is underestimated.", "barrier_in_doubt": "The path is highest at an end point, so it has no barrier, to the accuracy of force_tolerance.", "lost_moment": "An atom or the cell lost its initial magnetic moment."}, "run_times": ["a first look at one charge, with several r²SCAN relaxations side by side, in our DFT code (81 atoms): 292 s on 16 vCPUs (AMD EPYC).", "a stretch of the search, which is many r²SCAN relaxations and elastic bands, in our DFT code, 11 runs (81 to 271 atoms): 3,861 to 8,910 s each on 16 vCPUs (AMD EPYC).", "r²SCAN single point, in our DFT code, 2 runs (81 atoms): 19 to 24 s each on 16 vCPUs (AMD EPYC).", "r²SCAN single point, at the higher cutoff and on the finer mesh, in our DFT code, 10 runs (271 atoms): 344 to 651 s each on 16 vCPUs (AMD EPYC, Intel Xeon).", "relaxations in r²SCAN and then in HSE06, in our DFT code, 3 runs (81 atoms): 81 to 87 s each on 16 vCPUs (AMD EPYC).", "elastic bands in r²SCAN and then in HSE06, with their ends' relaxations, in our DFT code, 7 runs (81 atoms): 358 to 731 s each on 16 vCPUs (AMD EPYC).", "HSE06 single point, in our DFT code (81 atoms): 48 s on 16 vCPUs (AMD EPYC).", "r²SCAN single points that test a closed shell against spin-polarised states, in our DFT code (271 atoms): 776 s on 16 vCPUs (AMD EPYC).", "r²SCAN and HSE06 single points that test a closed shell against spin-polarised states, in our DFT code, 2 runs (81 atoms): 276 to 377 s each on 16 vCPUs (AMD EPYC, Intel Xeon)."]}